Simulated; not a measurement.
{"material": "amorphous Ta₀.₆Al₀.₄O₂.₁ on GaN", "family": "amorphous insulators on GaN and silicon carbide", "design": {"channel": "GaN", "host": "Ta", "guest": "Al", "share": 0.4, "nitrogen": 0}, "what": "one cell of amorphous Ta₀.₆Al₀.₄O₂.₁", "formula": "Al14Ta20O71", "method": "Quenched from the melt with the learned potential PET-MAD, which also gave the vibrations, and relaxed with its cell in r²SCAN (our DFT code). The gap with vibrations is from one snapshot, so its difference from the gap at rest is noisy. A gap is at Γ. It passes over one filled level for every 20 anions, and up to as many empty ones that are spread over fewer than ten atoms. The optical permittivity is from r²SCAN in VASP.", "check_against_measurements": {"summary": "Barriers for holes were compared with 18 photoemission values from three groups, mostly of simple oxides on GaN. A change of insulator within one group's values was 0.63 eV off, against 1.03 eV for predicting no change, but among the metal oxides alone it was hardly better than predicting no change. Barriers for electrons failed the same check (1.6 eV off, no better than no change), and oxynitrides, the interface's own dipole and the other properties are unchecked.", "properties": {"barrier for holes": {"bar": "missed, with an error in a change of 0.63 eV, where 0.5 was allowed and predicting no change gives 1.03", "least_change_taken_as_resolved": "0.65 eV"}}, "failed": {"barrier for electrons": "an error in a change of 1.63 eV, against a bar of 0.50 and 1.60 for predicting no change"}}, "known_limit": "Against 12 measured cases on GaN and SiC, ten of this method's conduction edges were within about 0.8 eV, as often high as low. MgO's was about 3 eV too low, and that of an oxide of Al and Ti 1.5 eV too high. So a change in the barrier for electrons between insulators was no better than predicting none.", "caveats": ["By our own rule, a cell is partly crystallised if its cations' strongest Bragg peak is over half a perfect crystal's. Glassy ones have 0.15 to 0.4 of it, and some lie between.", "The hybrid's gaps of these glasses can miss those of real films by about 2 eV either way. Silica's is 9.9 eV against a measured 8.9 (Afanas'ev and Stesmans, 2000), and MgO's barriers on GaN are 2.3 eV for holes and 0.1 for electrons, against a measured 1.2 and 2.8 (Supardan and colleagues, 2019)."], "quench_ps": 13.8, "partly_crystallised": false, "density_g_cm3": 5.717, "optical_permittivity_zz": 3.375, "gap_ev": {"r2scan": 4.352, "hse06": 5.328, "dielectric_dependent_pbe0": 6.541, "dielectric_dependent_pbe0_with_vibrations": 6.615}, "cations": {"Al": {"anions_around": 4.5, "median_bond_angstrom": 1.788}, "Ta": {"anions_around": 5.45, "median_bond_angstrom": 1.955}}, "largest_force_left_ev_angstrom": 0.028, "structure_from_learned_potential": {"lattice_angstrom": [[11.428, 0.0, 0.0], [0.0, 11.428, 0.0], [0.0, 0.0, 11.428]], "sites_fractional": [["Ta", 0.9601, 0.1107, 0.8628], ["O", 0.0658, 0.4514, 0.9799], ["Ta", 0.4713, 0.6489, 0.9685], ["Ta", 0.6324, 0.3619, 0.7413], ["Al", 0.2154, 0.6095, 0.3373], ["O", 0.0195, 0.7213, 0.886], ["O", 0.2696, 0.2063, 0.8796], ["Ta", 0.3119, 0.0546, 0.8719], ["O", 0.9475, 0.2468, 0.328], ["O", 0.9906, 0.0072, 0.7137], ["Ta", 0.6246, 0.9292, 0.2551], ["O", 0.9186, 0.6529, 0.5143], ["O", 0.2977, 0.0144, 0.0349], ["O", 0.3696, 0.1891, 0.2023], ["O", 0.4614, 0.4841, 0.0333], ["O", 0.0167, 0.9996, 0.2272], ["O", 0.2026, 0.2942, 0.3817], ["Al", 0.9423, 0.349, 0.9751], ["O", 0.8889, 0.4269, 0.8494], ["O", 0.8402, 0.1954, 0.9438], ["O", 0.8874, 0.4524, 0.3546], ["Ta", 0.6124, 0.4293, 0.0525], ["O", 0.3124, 0.3947, 0.5882], ["Al", 0.371, 0.0393, 0.1731], ["Al", 0.7294, 0.1644, 0.0518], ["O", 0.636, 0.6132, 0.0495], ["Ta", 0.7395, 0.7192, 0.6043], ["O", 0.2182, 0.9723, 0.7681], ["O", 0.0896, 0.393, 0.2307], ["O", 0.3858, 0.882, 0.4764], ["O", 0.7706, 0.3911, 0.6491], ["O", 0.4811, 0.9399, 0.1741], ["O", 0.2458, 0.3732, 0.0758], ["O", 0.9166, 0.7979, 0.1181], ["Al", 0.2279, 0.7408, 0.1343], ["O", 0.0522, 0.2407, 0.936], ["O", 0.7012, 0.2755, 0.3867], ["Ta", 0.8081, 0.3367, 0.258], ["Al", 0.8336, 0.5886, 0.4015], ["O", 0.7931, 0.1694, 0.1947], ["O", 0.3412, 0.7066, 0.0394], ["O", 0.8673, 0.5757, 0.015], ["Al", 0.1395, 0.0039, 0.1251], ["Al", 0.1175, 0.9317, 0.6585], ["O", 0.4178, 0.6105, 0.8231], ["Ta", 0.6123, 0.0869, 0.7153], ["O", 0.8649, 0.9676, 0.9162], ["O", 0.5035, 0.4453, 0.7012], ["Al", 0.5332, 0.881, 0.5153], ["O", 0.3239, 0.5032, 0.3494], ["O", 0.1328, 0.8477, 0.0764], ["O", 0.1048, 0.5316, 0.4282], ["O", 0.1696, 0.7317, 0.4467], ["Ta", 0.5742, 0.1951, 0.4454], ["Ta", 0.248, 0.8793, 0.3984], ["O", 0.2289, 0.6051, 0.6489], ["O", 0.0613, 0.0143, 0.9685], ["O", 0.6175, 0.2678, 0.0549], ["O", 0.1554, 0.612, 0.1799], ["O", 0.0016, 0.5394, 0.7073], ["Ta", 0.7813, 0.6862, 0.1124], ["O", 0.6831, 0.8249, 0.1248], ["O", 0.9143, 0.0518, 0.4692], ["O", 0.8046, 0.6526, 0.2655], ["Ta", 0.9049, 0.0795, 0.3091], ["Al", 0.8729, 0.0027, 0.6066], ["O", 0.5619, 0.0302, 0.5586], ["O", 0.1407, 0.1601, 0.1462], ["O", 0.6655, 0.0278, 0.031], ["O", 0.447, 0.2853, 0.4176], ["O", 0.7069, 0.6133, 0.4853], ["Ta", 0.2277, 0.2717, 0.2133], ["O", 0.5911, 0.2368, 0.6126], ["Al", 0.3234, 0.3802, 0.4378], ["Al", 0.1854, 0.3314, 0.933], ["O", 0.7855, 0.6399, 0.7461], ["Al", 0.1292, 0.4793, 0.1145], ["O", 0.7735, 0.0937, 0.6797], ["Ta", 0.9791, 0.8518, 0.9814], ["O", 0.4559, 0.0531, 0.7987], ["O", 0.2496, 0.9819, 0.2591], ["O", 0.6783, 0.4367, 0.2076], ["Ta", 0.685, 0.8901, 0.9437], ["O", 0.5487, 0.795, 0.9356], ["O", 0.8174, 0.8604, 0.589], ["Ta", 0.3311, 0.4952, 0.7138], ["O", 0.8677, 0.3623, 0.1065], ["O", 0.2433, 0.424, 0.8244], ["O", 0.6191, 0.2173, 0.8228], ["O", 0.0706, 0.7857, 0.6497], ["O", 0.8035, 0.7663, 0.9351], ["O", 0.5897, 0.7804, 0.6167], ["O", 0.5741, 0.076, 0.3306], ["Al", 0.0456, 0.3842, 0.3837], ["O", 0.1597, 0.9581, 0.5125], ["O", 0.9663, 0.2316, 0.737], ["Ta", 0.9046, 0.5994, 0.8542], ["O", 0.6594, 0.4375, 0.8885], ["O", 0.5988, 0.8375, 0.383], ["O", 0.7832, 0.9693, 0.2861], ["Ta", 0.0809, 0.6452, 0.5696], ["O", 0.6561, 0.9433, 0.7936], ["O", 0.0034, 0.3592, 0.5352], ["Ta", 0.9334, 0.3782, 0.6758], ["O", 0.2821, 0.7548, 0.2769]]}, "structure_after_r2scan": {"lattice_angstrom": [[11.511, 0.21, 0.053], [0.21, 11.582, -0.138], [0.053, -0.138, 11.189]], "sites_fractional": [["Ta", 0.9536, 0.1196, 0.8732], ["O", 0.0786, 0.4564, 0.9788], ["Ta", 0.4869, 0.6483, 0.9693], ["Ta", 0.6296, 0.3596, 0.7447], ["Al", 0.219, 0.612, 0.3361], ["O", 0.0285, 0.7201, 0.8796], ["O", 0.2281, 0.1897, 0.8654], ["Ta", 0.2978, 0.0468, 0.8641], ["O", 0.9502, 0.2468, 0.3251], ["O", 0.983, 0.0099, 0.7188], ["Ta", 0.6302, 0.935, 0.2465], ["O", 0.9154, 0.6558, 0.5132], ["O", 0.2961, 0.0111, 0.0306], ["O", 0.3673, 0.1753, 0.2022], ["O", 0.4769, 0.4939, 0.0436], ["O", 0.0208, 0.9942, 0.2305], ["O", 0.2045, 0.3003, 0.3808], ["Al", 0.9387, 0.3949, 0.9893], ["O", 0.8939, 0.439, 0.8451], ["O", 0.8144, 0.1745, 0.933], ["O", 0.887, 0.4482, 0.3571], ["Ta", 0.6251, 0.4274, 0.0687], ["O", 0.3191, 0.4013, 0.5856], ["Al", 0.3704, 0.0273, 0.171], ["Al", 0.7186, 0.16, 0.056], ["O", 0.6565, 0.6059, 0.0546], ["Ta", 0.7394, 0.7288, 0.5985], ["O", 0.2132, 0.9503, 0.7681], ["O", 0.0878, 0.394, 0.2233], ["O", 0.3852, 0.8826, 0.4763], ["O", 0.7691, 0.3837, 0.6496], ["O", 0.4829, 0.9292, 0.1731], ["O", 0.25, 0.3576, 0.07], ["O", 0.9282, 0.7926, 0.1192], ["Al", 0.2379, 0.7396, 0.1304], ["O", 0.0239, 0.2555, 0.9539], ["O", 0.7076, 0.2649, 0.3922], ["Ta", 0.8031, 0.3334, 0.2654], ["Al", 0.8341, 0.5866, 0.4019], ["O", 0.8027, 0.1746, 0.1883], ["O", 0.3636, 0.7194, 0.0456], ["O", 0.8914, 0.5718, 0.0125], ["Al", 0.1404, 0.0011, 0.1243], ["Al", 0.1067, 0.9273, 0.6597], ["O", 0.4146, 0.6104, 0.8293], ["Ta", 0.6, 0.0917, 0.7154], ["O", 0.8651, 0.9575, 0.9236], ["O", 0.5032, 0.4479, 0.7076], ["Al", 0.5318, 0.8891, 0.5112], ["O", 0.3248, 0.5023, 0.3425], ["O", 0.1416, 0.846, 0.0719], ["O", 0.1043, 0.5353, 0.4224], ["O", 0.1758, 0.7288, 0.4515], ["Ta", 0.5723, 0.195, 0.4425], ["Ta", 0.2478, 0.8761, 0.3997], ["O", 0.2188, 0.6015, 0.6597], ["O", 0.0565, 0.0166, 0.9748], ["O", 0.6108, 0.2686, 0.0671], ["O", 0.1698, 0.6115, 0.1721], ["O", 0.9975, 0.5436, 0.7008], ["Ta", 0.7954, 0.6822, 0.1093], ["O", 0.6966, 0.8216, 0.1227], ["O", 0.9151, 0.0557, 0.4725], ["O", 0.8192, 0.6469, 0.263], ["Ta", 0.9081, 0.081, 0.3099], ["Al", 0.8677, 0.0055, 0.6089], ["O", 0.5518, 0.0389, 0.551], ["O", 0.138, 0.1552, 0.1512], ["O", 0.6628, 0.0214, 0.0509], ["O", 0.4501, 0.2893, 0.4071], ["O", 0.7047, 0.6205, 0.4794], ["Ta", 0.2288, 0.2637, 0.2106], ["O", 0.5836, 0.24, 0.6122], ["Al", 0.3261, 0.3844, 0.4326], ["Al", 0.1718, 0.3254, 0.9286], ["O", 0.7813, 0.6458, 0.7383], ["Al", 0.1467, 0.4769, 0.114], ["O", 0.7583, 0.0938, 0.6736], ["Ta", 0.9869, 0.8492, 0.9822], ["O", 0.4401, 0.0565, 0.7891], ["O", 0.2504, 0.9749, 0.2576], ["O", 0.6668, 0.4338, 0.2359], ["Ta", 0.6962, 0.8899, 0.9462], ["O", 0.5738, 0.7818, 0.9282], ["O", 0.8176, 0.8657, 0.5877], ["Ta", 0.329, 0.495, 0.7206], ["O", 0.829, 0.376, 0.0964], ["O", 0.2495, 0.4111, 0.8261], ["O", 0.6001, 0.2191, 0.8263], ["O", 0.0595, 0.7862, 0.6474], ["O", 0.8158, 0.7567, 0.9305], ["O", 0.5903, 0.7956, 0.6169], ["O", 0.5741, 0.0828, 0.3175], ["Al", 0.0468, 0.3865, 0.3811], ["O", 0.1531, 0.9551, 0.5135], ["O", 0.9627, 0.2319, 0.7396], ["Ta", 0.9075, 0.6124, 0.8435], ["O", 0.6655, 0.428, 0.8944], ["O", 0.609, 0.8502, 0.3802], ["O", 0.7856, 0.9797, 0.2822], ["Ta", 0.0779, 0.6442, 0.5689], ["O", 0.6501, 0.9579, 0.8065], ["O", 0.0086, 0.3617, 0.5353], ["Ta", 0.93, 0.376, 0.6765], ["O", 0.2849, 0.7511, 0.2778]]}, "run_times": ["r²SCAN and HSE06 on the channel's crystal in our DFT code (4 atoms): 11 s on 16 vCPUs (Intel Xeon).", "melt, quench and vibrations of the glass with PET-MAD, 6 runs (105 atoms): 1,544 to 1,998 s each on 4 vCPUs (AMD EPYC, Intel Xeon).", "r²SCAN relaxation of the glass in our DFT code, 6 runs (105 atoms): 143 to 488 s each on 16 vCPUs (AMD EPYC).", "levels of the glass in our DFT code, once with HSE06 and twice with dielectric-dependent PBE0, 6 runs (105 atoms): 181 to 343 s each on 16 vCPUs (AMD EPYC).", "melt and quench of the insulator on the channel with PET-MAD, 10 runs (289 atoms): 685 to 1,797 s each on 16 vCPUs (AMD EPYC, Intel Xeon).", "r²SCAN relaxation of the stack in our DFT code, 10 runs (379 atoms): 431 to 645 s each on 16 vCPUs (AMD EPYC, Intel Xeon)."]}